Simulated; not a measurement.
{"formula": "Sr2Ni5Zn12", "space_group": "R-3m", "property": "plasma frequency and Fermi velocity", "method": {"name": "r²SCAN", "program": "The DFT code and BoltzTraP2 26.3.1", "known_error": "In our tests on 28 metals, its plasma frequencies missed the measured ones by 13% in the median and were mostly too high, most of all in the magnets Fe and FeSn, at 1.7 and 2.6 times the measured."}, "notes": ["BoltzTraP2 interpolated the bands from 1794 irreducible k-points. The sums over the Fermi surface are at 300 K, without spin–orbit coupling. The plasma frequency is Drude's, unscreened. All electrons are taken to have one mean free path λ, which isn't calculated. Correlations that make electrons heavier are left out."], "values": {"plasma_frequency_eV": 3.7, "rms_fermi_velocity_1e5_m_per_s": 4.28, "resistivity_times_mean_free_path_1e-16_ohm_m2": 16.2, "lowest_plasma_frequency_eV": 3.05, "highest_plasma_frequency_eV": 4.75, "resistivity_times_mean_free_path_along_best_axis_1e-16_ohm_m2": 10.5, "resistivity_times_mean_free_path_along_worst_axis_1e-16_ohm_m2": 22.3}, "structure": {"cell": {"a": 8.916, "c": 12.621}, "sites": [["Sr", "6c", 0, 0, 0.345], ["Ni", "6c", 0, 0, 0.0978], ["Ni", "9d", 0.5, 0, 0.5], ["Zn", "18f", 0.2794, 0, 0], ["Zn", "18h", 0.1525, 0.8475, 0.1815]], "relaxed_in": "r²SCAN", "starting_structure": "a calculated one from the Alexandria database"}, "ground_state": {"method": "r²SCAN", "program": "dft", "energy_above_hull_meV_per_atom": 42, "magnetic_order": "none"}, "notes_on_the_results": {"notes": ["The plasma frequency is 3.05 eV in the ab plane and 4.75 along c, with a root mean square of 3.70. On their own k-mesh, these sums have 0.44 states per eV and atom at the Fermi level.", "The resistivity times λ is 22.3 × 10⁻¹⁶ Ω m² in the ab plane and 10.5 along c, with a harmonic mean of 16.2."]}, "run_times": {"this_property": ["r²SCAN single point with band energies, 10 runs (19 atoms, 175 k-points): from 12 s (bands at 44 k-points) to 2.0 min (bands at 897 k-points) on 16 vCPUs, summing to 9.2 min.", "BoltzTraP2, band interpolation and Boltzmann transport, 5 runs (19 atoms, 9 bands): from 4 s (44 irreducible k-points) to 36 s (1,794 irreducible k-points) on 4 vCPUs (AMD EPYC), summing to 60 s.", "Together these used 2.5 vCPU-hours."]}}